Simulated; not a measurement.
{"formula": "Cd3BeS4", "space_group": "P-43m", "property": "effective masses", "method": {"name": "r²SCAN without spin–orbit coupling or phonons, as the bare bands' conductivity masses, averaged over each edge's carriers at 300 K", "program": "The DFT code and BoltzTraP2 26.3.1", "known_error": "In our tests against HSE06 with spin–orbit coupling, r²SCAN's mean masses were 8% off for the electrons of 12 semiconductors and 13% off for the holes of nine, which were mostly too light."}, "notes": ["The distance to the next band is the least at one k-point, among the states within 0.1 eV of the edge.", "The remaining notes are on the crystal's structure and ground state.", "The gap in r²SCAN is typically 20 to 30% too narrow, by our tests."], "caution": "Some of these results are doubtful; see the notes after them.", "structure": {"cell": {"a": 5.616}, "sites": [["Cd", "3c", 0, 0.5, 0.5], ["Be", "1a", 0, 0, 0], ["S", "4e", 0.2216, 0.2216, 0.2216]], "relaxed_in": "r²SCAN", "starting_structure": "a calculated one from the Alexandria database"}, "values": {"electron_mass_mₑ": 0.22, "electron_density_of_states_mass_mₑ": 0.21, "effective_density_of_conduction_states_at_300_K_per_cm3": 2.4e+18, "conduction_bottom_at": "Γ", "distance_to_the_next_conduction_band_eV": 1.74, "hole_mass_mₑ": 1.3, "hole_density_of_states_mass_mₑ": 4.8, "effective_density_of_valence_states_at_300_K_per_cm3": 2.7e+20, "valence_top_at": "M", "distance_to_the_next_valence_band_eV": 0.0}, "ground_state": {"method": "r²SCAN", "program": "dft", "energy_above_hull_meV_per_atom": 51, "magnetic_order": "none"}, "notes_on_the_results": {"notes": ["HSE06 puts the valence top at Γ, so the holes' masses may differ from these."]}, "run_times": {"this_property": ["r²SCAN single point with band energies, 3 runs (8 atoms, 54 k-points): from 9 s (bands at 28 k-points) to 24 s (bands at 143 k-points) on 4 vCPUs (AMD EPYC), summing to 43 s.", "r²SCAN single point with band energies, 3 runs (8 atoms, 54 k-points): from 10 s (bands at 244 k-points) to 15 s (bands at 320 k-points) on 16 vCPUs (AMD EPYC), summing to 35 s.", "BoltzTraP2, band interpolation and Boltzmann transport (8 atoms, 6 bands, 424 irreducible k-points): 15 s on 4 vCPUs (Intel Xeon).", "Together these used 13 vCPU-minutes."]}}